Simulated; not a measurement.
{"film": "amorphous SiOₓ with x = 1.75", "guest": "Zn", "method": "Plane-wave PAW DFT in our DFT code, at Γ, in fixed periodic cells with one added atom of the guest. Many starts were proposed by a learned potential, and r²SCAN found every structure here, with a cutoff of 330 eV, coarse grids and a held total spin. Energies are single points at those structures, with a free spin and the program's search for lower electronic states, in r²SCAN, r²SCAN+rVV10 and PBEsol at 570 eV, and in HSE06 and DD-PBE0 at 510 eV. (The cutoffs are smooth, and the program's warnings quote their upper ends, 10% higher.) Another method may prefer another site, spin or path than r²SCAN's. DD-PBE0 is PBE0 with 1/ε∞ of exact exchange, here 0.43. A full shell with a wide gap was tested for a magnetic state only in r²SCAN. There is no spin–orbit coupling, and no thermal or zero-point term. A cell's highest filled and lowest empty Kohn–Sham levels are given where they lie at the guest, shifted for its images, which can put them outside the gap.", "cells": "The film is modelled by 5 periodic cells, with no surface, which were chosen from 12 for a low energy and a wide gap. Each was built from chosen groups, with no dangling bond, by Wooten, Winer and Weaire's bond switching on our own rough springs, at a chosen 2.2 g/cm³, so its chemistry is assumed, and a deposited film has more defects. The learned potential PET-MAD-S 1.6 then relaxed each, with or without a brief anneal, and kept whichever of 30 or more local disturbances lowered it, and r²SCAN+rVV10 relaxed it to zero stress. This record uses 2 of them.", "check_against_measurements": "We found no measured energy of solution or charge level to check these against. Ten ions' bonds in silica, two silicate glasses and As₂Se₃ were a mean of 3.7% from those in X-ray absorption, and mostly too long, which missed our mark of 3%. The measured ions have compensating charges nearby, which these lack, and six are in a glass of another composition.", "known_errors": "Cells scatter by a median 0.14 eV, and in 10 trials another seed's first search moved the stablest energy by a mean of 0.15 eV (each about 6% of a typical one), and at worst by 0.65 eV. In cells four times as large, 9 energies at charge +1 moved by a mean of 0.02 eV (about 1%), 16 at +2 by 0.10 eV (2%), and 10 at higher charges by 0.25 eV (5%), and at worst by 0.53 eV. About a tenth of charged sites have a potential that is centred away from the guest, and can be further off. VASP's r²SCAN, at the same structures, differed from 21 energies of solution by a mean of 0.04 eV (1.5%). A search twice as hard found a site over 0.1 eV lower for 16 of 81 charges, and ended that much higher for 3. Real films have rarer and deeper sites, and other defects, than a few small cells do, and their density may differ.", "film_alone": {"atoms_in_a_cell": {"Si": 40, "O": 70}, "density_g_per_cm3": 2.28, "r²SCAN_permittivity_at_Γ_as_a_median_of_three_cells": {"static": 4.16, "optical": 2.35}, "gap_at_Γ_eV": {"r²SCAN": 4.88, "r²SCAN+rVV10": 4.83, "PBEsol": 4.38, "HSE06": 5.78, "DD-PBE0": 8.06}}, "definitions": "An energy of solution is that of moving one atom from its own crystal (hcp Zn, relaxed in each semilocal method on a dense mesh), or from the vacuum, to the lowest site found in a cell. Any electrons go to or from the middle of that method's gap. A real contact sets another Fermi level, and each eV higher adds the charge × 1 eV, so a negative energy needn't mean that the metal dissolves. A charge is the whole cell's, and needn't be the guest's oxidation state. Its images are corrected by Kumagai and Oba's scheme. Charges from 0 to +2 were tried. A learned potential relaxed over 100 starts in a cell, in its voids and its bonds, and at each charge r²SCAN relaxed the lowest few and some others. The guest replaces no atom, so a slow reaction with the film could end lower. A charge has values only if r²SCAN leaves no loose electron, hole or spin in the film in at least half of the cells, though the film's own bonds may take up or give a pair of electrons. A level under 0 or over the gap lies in a band. Two of the film's atoms count as bonded up to 0.33 Å over their covalent radii's sum, unless both are Si, Ge, B or P and they share two or more N, O or C neighbours. A bond is listed as broken or made only if their distance also changes by over 0.5 Å, and a metal's contacts with metals, Si or Ge aren't listed.", "stablest_charge_at_mid-gap": {"r²SCAN": "0", "r²SCAN+rVV10": "0", "PBEsol": "0", "HSE06": "0", "DD-PBE0": "0"}, "its_mean_energy_of_solution_eV": {"from_its_crystal": {"r²SCAN": 1.35, "r²SCAN+rVV10": 1.31, "PBEsol": 1.52}, "from_the_free_atom": {"r²SCAN": -0.12, "r²SCAN+rVV10": -0.37, "PBEsol": -0.06, "HSE06": 0.07, "DD-PBE0": 0.08}}, "mean_charge_levels_over_the_valence_edge_eV": {"r²SCAN": {"+2/0": 1.03}, "r²SCAN+rVV10": {"+2/0": 1.04}, "PBEsol": {"+2/0": 0.88}, "HSE06": {"+2/0": 1.54}, "DD-PBE0": {"+2/0": 2.91}}, "methods_agree_on": {"the_stablest_charge": true, "the_sign_from_its_crystal": true, "the_sign_from_the_free_atom": false}, "by_charge": {"0": {"mean_from_its_crystal_eV": {"r²SCAN": 1.35, "r²SCAN+rVV10": 1.31, "PBEsol": 1.52}, "mean_from_the_free_atom_eV": {"r²SCAN": -0.12, "r²SCAN+rVV10": -0.37, "PBEsol": -0.06, "HSE06": 0.07, "DD-PBE0": 0.08}, "r²SCAN_lowest_sites": {"cell 1": {"from_its_crystal_eV": 1.38, "film's_bonds_changed": "none", "neighbours_Å": "none (the nearest is O at 3.27)", "cell's_moment_μB": 0, "highest_filled_level": {"over_the_film's_valence_edge_eV": 0.87, "share_on_the_guest": 0.8}, "atoms_within_3.6_Å_of_the_guest_xyz": "O 2.68 1.58 -1.01; O -2.47 -2.14 0.33; O 1.51 0.17 3.06; O -2.61 -1.03 -1.96; O 0.08 3.35 0.74; O 3.51 -0.26 0.64; O -0.50 -3.18 1.59"}, "cell 2": {"from_its_crystal_eV": 1.32, "film's_bonds_changed": "none", "neighbours_Å": "none (the nearest is O at 3.79)", "cell's_moment_μB": 0, "highest_filled_level": {"over_the_film's_valence_edge_eV": 0.61, "share_on_the_guest": 0.87}}}}, "+1": {"mean_from_its_crystal_eV": {"r²SCAN": 2.87, "r²SCAN+rVV10": 2.79, "PBEsol": 3.01}, "mean_from_the_free_atom_eV": {"r²SCAN": 1.4, "r²SCAN+rVV10": 1.1, "PBEsol": 1.43, "HSE06": 1.62, "DD-PBE0": 1.37}, "r²SCAN_lowest_sites": {"cell 1": {"from_its_crystal_eV": 2.91, "charge_correction_in_that_eV": 0.38, "film's_bonds_changed": "none", "neighbours_Å": "O 2.16, O 2.21, O 2.21", "cell's_moment_μB": 1.0, "guest's_Hirshfeld_moment_μB": 0.59, "highest_filled_level": {"over_the_film's_valence_edge_eV": 0.64, "share_on_the_guest": 0.58}, "lowest_empty_level": {"over_the_film's_valence_edge_eV": 2.1, "share_on_the_guest": 0.56}, "atoms_within_3.6_Å_of_the_guest_xyz": "O 2.15 -0.09 0.18; O -0.59 -1.23 -1.74; O -0.09 -2.16 0.48; O -1.68 1.80 1.34; Si -0.34 -2.71 -1.07; O -3.07 0.57 -0.49; Si 2.78 0.44 1.62; O 2.16 -0.54 -2.40; O -1.07 1.06 -2.93; Si 3.12 -0.05 -1.19; Si -2.64 2.05 0.04; Si -0.74 -0.49 -3.23; Si -0.19 -2.74 2.04; O -1.80 2.81 -1.12; O 2.31 1.96 1.86; O -0.98 -1.71 3.00"}, "cell 2": {"from_its_crystal_eV": 2.84, "charge_correction_in_that_eV": 0.39, "film's_bonds_changed": "none", "neighbours_Å": "O 2.14, O 2.31", "cell's_moment_μB": 1.0, "guest's_Hirshfeld_moment_μB": 0.71, "highest_filled_level": {"over_the_film's_valence_edge_eV": -0.28, "share_on_the_guest": 0.65}, "lowest_empty_level": {"over_the_film's_valence_edge_eV": 1.37, "share_on_the_guest": 0.67}, "atoms_within_3.6_Å_of_the_guest_xyz": "O 1.80 0.19 -1.15; O 1.47 -1.75 0.29; O -1.21 0.30 -2.30; Si 2.53 -1.27 -0.87; O 0.34 3.21 0.55; O 1.00 1.60 2.69; Si -2.52 -0.69 -2.08; Si 2.05 1.48 -2.23; O -3.28 -0.27 -0.71; O -1.88 -2.19 -2.02; O 1.32 2.82 -1.72"}}}, "+2": {"mean_from_its_crystal_eV": {"r²SCAN": 4.17, "r²SCAN+rVV10": 4.07, "PBEsol": 4.14}, "mean_from_the_free_atom_eV": {"r²SCAN": 2.7, "r²SCAN+rVV10": 2.38, "PBEsol": 2.56, "HSE06": 2.78, "DD-PBE0": 2.31}, "r²SCAN_lowest_sites": {"cell 1": {"from_its_crystal_eV": 4.27, "charge_correction_in_that_eV": 1.51, "film's_bonds_changed": "none", "neighbours_Å": "O 1.94, O 2.00, O 2.00, O 2.12", "cell's_moment_μB": 0, "lowest_empty_level": {"over_the_film's_valence_edge_eV": 1.93, "share_on_the_guest": 0.41}, "atoms_within_3.6_Å_of_the_guest_xyz": "O -1.34 0.94 -1.04; O 1.48 1.34 0.10; O 0.89 -1.35 1.17; O -0.08 -1.84 -1.05; Si 0.68 -2.71 0.18; Si -0.76 1.18 -2.66; O 0.70 1.84 -2.35; O -0.95 1.45 2.57; Si 2.30 1.37 1.60; Si 1.69 2.39 -1.20; Si -2.52 1.93 -0.29; Si 2.18 -0.86 2.17; O -0.60 -0.35 -3.14; Si -0.51 -1.92 -2.71"}, "cell 2": {"from_its_crystal_eV": 4.07, "charge_correction_in_that_eV": 1.48, "film's_bonds_changed": "none", "neighbours_Å": "O 1.95, O 1.96, O 2.07, O 2.13", "cell's_moment_μB": 0, "lowest_empty_level": {"over_the_film's_valence_edge_eV": 2.02, "share_on_the_guest": 0.37}, "atoms_within_3.6_Å_of_the_guest_xyz": "O 0.35 1.91 0.18; O 0.31 -1.30 -1.43; O 0.10 -1.12 1.74; O -1.94 0.05 0.88; O -1.26 1.41 -1.63; Si -1.58 -1.29 1.82; Si -1.00 2.60 -0.57; Si 1.99 -1.55 -1.76; Si -1.10 -2.06 -2.03; Si 1.54 2.66 1.10; O 1.91 1.53 2.16; Si -2.58 1.48 1.52; O -1.83 -2.72 -0.76; O 2.46 -2.30 -0.43; O -1.87 -0.84 -2.75; O 1.83 1.58 -2.48; O -2.22 2.64 0.45; Si -1.62 0.74 -3.09"}}}}, "doubts": ["Some of these results are doubtful; see the notes after them."], "notes_on_the_results": {"doubts": ["No lower charge than the stablest was tried."]}, "run_times": ["the guest's starting places, by geometry alone, 2 runs: 18 s each on 4 vCPUs (Intel Xeon).", "relaxations with a learned potential, and not DFT, 12 runs (111 atoms): 5 to 24 s each on one shared H100.", "relaxations at each charge, in r²SCAN at the searches' cutoff, in our DFT code, 2 runs (111 atoms): 1,374 to 5,547 s each on 8 vCPUs (AMD EPYC, Intel Xeon).", "single points in r²SCAN, then r²SCAN+rVV10, then PBEsol, with the search for lower states, in our DFT code, 8 runs (110 to 111 atoms): 52 to 298 s each on 8 vCPUs (AMD EPYC, Intel Xeon).", "single points in HSE06, then DD-PBE0, with the search for lower states, in our DFT code, 2 runs (110 atoms): 16 to 18 s each on one H200.", "single points in HSE06, then DD-PBE0, with the search for lower states, in our DFT code, 6 runs (111 atoms): 14 to 30 s each on one H100.", "relaxations of the film with the guest taken out, in r²SCAN at the searches' cutoff, in our DFT code, 2 runs (110 atoms): 80 to 294 s each on 4 vCPUs (AMD EPYC, Intel Xeon).", "the free atom in r²SCAN, in our DFT code (1 atoms): 19 s on 8 vCPUs (AMD EPYC).", "the free atom in r²SCAN+rVV10, in our DFT code (1 atoms): 18 s on 8 vCPUs (AMD EPYC).", "the free atom in PBEsol, in our DFT code (1 atoms): 8 s on 8 vCPUs (AMD EPYC).", "the free atom in HSE06, in our DFT code (1 atoms): 29 s on 8 vCPUs (AMD EPYC).", "the free atom in DD-PBE0, in our DFT code (1 atoms): 75 s on 8 vCPUs (Intel Xeon).", "the guest's own crystal, relaxed in r²SCAN, in our DFT code (2 atoms): 11 s on 8 vCPUs (AMD EPYC).", "the guest's own crystal, relaxed in r²SCAN+rVV10, in our DFT code (2 atoms): 12 s on 8 vCPUs (AMD EPYC).", "the guest's own crystal, relaxed in PBEsol, in our DFT code (2 atoms): 8 s on 8 vCPUs (AMD EPYC)."]}